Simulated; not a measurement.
{"formula": "BiCd3GaO6", "space_group": "R3m", "property": "Bader charges", "method": {"name": "r²SCAN, with Bader's analysis of the density", "program": "our DFT code", "known_error": "In our tests on over 100 crystals, our DFT code's and VASP's mean charges of an element differed by 0.01 e in the median, and by about 0.3 e at most, in perchlorates, where our DFT code's match a calculation with all the electrons."}, "notes": ["Sites are numbered by element in the order of the structure's list, and are given only where an element's atoms differ by 0.05 e or more.", "A Bader charge is not an oxidation state: in a salt it's usually smaller, and in an alloy it also counts how the atoms share the space.", "Our own script averages the atoms' charges, and gives any maximum of the density on a bond between two like atoms of a non-metal or metalloid to those atoms.", "The values leave out spin–orbit coupling.", "The remaining notes are on the crystal's structure and ground state.", "The gap of an oxide of Zn, Cd, In or tetravalent Sn in r²SCAN is often half the real one."], "values": {"mean_charges_e": {"Bi": 1.93, "Cd": 1.25, "Ga": 1.91, "O": -1.26}, "charges_of_unlike_sites_e": {"O1": -1.21, "O2": -1.33, "O3": -1.27, "O4": -1.27, "O5": -1.25, "O6": -1.25}, "mean_basin_volumes_Å3": {"Bi": 18.3, "Cd": 17.0, "Ga": 9.1, "O": 14.6}}, "structure": {"cell": {"a": 3.607, "c": 44.142}, "sites": [["Bi", "3a", 0, 0, 0], ["Cd", "3a", 0, 0, 0.1416], ["Cd", "3a", 0, 0, 0.2573], ["Cd", "3a", 0, 0, 0.7428], ["Ga", "3a", 0, 0, 0.8661], ["O", "3a", 0, 0, 0.0919], ["O", "3a", 0, 0, 0.1994], ["O", "3a", 0, 0, 0.3067], ["O", "3a", 0, 0, 0.6932], ["O", "3a", 0, 0, 0.8234], ["O", "3a", 0, 0, 0.9087]], "relaxed_in": "r²SCAN", "starting_structure": "a calculated one, made by putting other elements into a structure from the Materials Project or the Crystallography Open Database and relaxing it with the learned potential PET-OMat"}, "ground_state": {"method": "r²SCAN", "program": "our DFT code", "energy_above_hull_meV_per_atom": 100, "magnetic_order": "none"}, "run_times": {"this_property": ["Our DFT code, r²SCAN single point with Bader charges (11 atoms, 200 k-points): 25 s on 4 vCPUs (Intel Xeon)."]}}